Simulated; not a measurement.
{"what": "The least recoil energy that knocks Al(NH₂) off a surface, as in sputtering and in the ion step of plasma atomic layer etching", "surface": "AlN(0001), with NH₂ on three in four of the top Al atoms and NH₃ on the rest", "kick": "It's given to the group Al(NH₂), led by its Al, along the outward normal. All its atoms get the same velocity, whereas a real collision usually hits one. Of a recoil of the Al alone, only 63% would be the motion of the group as a whole, so its threshold could be quite different.", "series": "Other records change the material, its ending, the modifier, its coverage, the kicked atoms or the angle.", "method": "Born–Oppenheimer molecular dynamics in plane-wave PAW DFT, with r²SCAN in VASP, a cutoff of 400 eV and no dipole correction. It has Γ alone, Gaussian smearing of 0.08 eV, whose free energy it follows, and the PAW files Al, H and N.", "search": "The kicked atoms are given one common velocity, and the rest start still, at 0 K. Velocity Verlet moves them on VASP's forces, with no thermostat and a time step that keeps each move under about 0.1 Å. As bonds stretch, the electrons are solved again from spin-polarised starts, and a lower state is taken. A trial near the threshold then goes back to about where that state became the lower. The energy that it still gains is added to the outward motion of the kicked atoms and their ligands. A trial ends once the leading atom has turned back, or has come clear, with whatever it carries, by 2.5 Å more than the covalent radii's sum and at least 4 Å, or by 0.8 Å less once it's over the whole slab and pulled by under 0.2 eV/Å. One that does neither in 1.6 ps or 700 steps, or that nears the slab's next image, counts as not leaving. One that is clear counts as leaving if it has energy to spare. That is its kinetic energy along the normal, less the binding that remains and the numerical drift of the total energy, of which a hot molecule, or one with atoms that weren't kicked, is charged only its rise's share. The binding comes from the slab and the fragment calculated apart, each neutral and as it stands. Kicks are tried until one that takes it off and one that doesn't lie within 6%. That assumes that a stronger kick never does less, which can fail where the atom runs into others or can take them with it. Where that seemed likely, a weaker kick was tried too.", "limits": "This is one site and one direction, and counts only the first flight. What leaves is taken to be neutral, and the electrons stay in their lowest state that was found. Their total spin is free to change, which a real flight may be too quick for, and would then cost more. There are no vibrations, which would spread the threshold, and no spin–orbit coupling, which would lower it for a heavy open-shell atom. It isn't the ion energy at which sputtering begins, since an ion passes on only part of its energy, and that has to be turned outwards.", "check_against_measurements": "Three thresholds in r²SCAN were checked against electron-beam damage. A threshold's largest part is the energy to free an atom, which was checked by 24 elements' cohesive energies, without zero-point or spin–orbit terms. In r²SCAN those are a mean of 0.36 eV (6%) off, and the differences between elements 0.51 eV (25%), of which 94% have the right sign. The three thresholds meet the marks that were set beforehand, and those differences miss theirs, of 20%. Neither check has a surface of this sort, so it's unchecked.", "slab": "Al₄₈H₃₆N₆₀, over 100 Å². The slab was cut from the bulk crystal, with 4 bilayers, and H on three in four of the back's N atoms, which fills its bands. The lowest 2 bilayers and those H are held. The best arrangements from annealing with the learned potential PET-MAD-S were at most 0.01 eV lower in DFT. The slab is undoped, so the field of the crystal's spontaneous polarisation isn't screened by carriers. Its lowest empty level lies at its back, which narrows its gap and can take an adsorbate's electron. Its lattice is r²SCAN+rVV10's, from our DFT code. Its free atoms were relaxed in r²SCAN in VASP, to a largest force of 0.03 eV/Å.", "threshold_in_r²SCAN": {"eV": 13.6, "between_eV": [13.19, 13.92], "found": "as the middle of those two kicks, to within 2.7%", "the_Al_leaves_just_above_it_as": "Al(NH₂)₂"}, "the_kicked_atoms": {"about": "In r²SCAN, before the kick. Bonds are judged by distance, up to 1.25 times the covalent radii's sum, but none is counted between a compound's cations, and only one for an H on a non-metal. Bader's charges scatter by about 0.1 e between like atoms.", "kicked_mass_Da": 43.0, "depth_of_the_Al_under_the_highest_atom_Å": 2.42, "bonds_to_the_rest_Å": {"Al–N": [1.89, 1.9, 1.9]}, "bonds_within_the_group_Å": {"Al–N": [1.86], "N–H": [1.01, 1.01]}, "Bader_charges_e": {"the_kicked_Al": 2.4, "the_whole_group": 1.62, "mean_of_the_atoms_that_hold_it": {"N": -2.39}}, "the_slab's_gap_on_these_k_points_eV": 3.3}, "frozen_removal_energy": {"about": "The energy to take the kicked atoms far away with every atom frozen, theirs and the slab's, as single points on the r²SCAN structure. The slab and the free atoms are each neutral, and each the lowest that a few starting spins led to. The other methods start from r²SCAN's electronic states, and only rVV10 has long-range dispersion. Nothing relaxes, so it's more than a desorption energy.", "eV": {"r²SCAN": 9.73, "r²SCAN+rVV10": 10.09, "PBEsol": 9.66, "RPBE": 7.97, "HSE06": 9.56}, "the_methods": "agree that it costs energy", "spread_eV": 2.11, "spread_%_of_r²SCAN's": 21.7, "moments_in_r²SCAN_μB": {"free Al(NH₂)": 0, "the slab that is left": 2.0}}, "trials_in_r²SCAN": [{"kick_eV": 13.19, "outcome": "the Al turned back", "after_fs": 164, "steps_calculated": 117, "highest_rise_of_the_group's_centre_Å": 3.34, "gained_by_changes_of_spin_state_eV": 0.04, "drift_of_the_total_energy_%_of_the_kick": 1.9}, {"kick_eV": 13.92, "outcome": "Al(NH₂)₂ leaves", "after_fs": 433, "steps_calculated": 302, "highest_rise_of_the_group's_centre_Å": 7.17, "binding_that_remains_eV": 0.04, "spare_eV": 0.11, "gained_by_changes_of_spin_state_eV": 0.01, "drift_of_the_total_energy_%_of_the_kick": 5.2}], "the_slowest_flight_that_left": {"about": "In r²SCAN, after the kick of 13.92 eV. The rise, the kinetic energy and the pull are along the normal, for the centre of mass of the kicked atoms with any ligands that hung on them, less any that have broken away. Their moment is that within the PAW spheres, which hold only part of it.", "columns": ["fs", "rise_Å", "kinetic_energy_eV", "the_cell's_potential_energy_eV", "pull_back_eV_per_Å", "moment_μB"], "rows": [[6.83, 0.53, 12.35, 1.53, 5.39, 0.0], [13.69, 1.01, 9.27, 4.23, 7.04, 0.0], [22.43, 1.51, 5.78, 7.48, 6.63, 0.0], [34.38, 2.02, 2.78, 10.45, 4.95, 0.0], [50.88, 2.51, 1.51, 10.88, 1.29, 0.3], [73.38, 3.02, 0.86, 10.67, 1.48, 0.28], [104.88, 3.52, 0.43, 11.54, 0.25, 0.23], [158.88, 4.0, 0.14, 11.0, -1.61, 0.23], [205.38, 4.5, 11.19, -1.65, 0.23], [238.38, 5.0, 0.35, 11.16, 1.49, 0.27], [278.69, 5.51, 0.48, 10.52, 1.43, 0.24], [327.78, 6.02, 0.36, 11.48, 1.39, 0.27], [372.81, 6.52, 0.45, 11.17, 1.72, 0.27], [416.59, 7.0, 0.32, 11.54, 1.11, 0.25]], "hardest_pull_eV_per_Å": 7.04, "at_a_rise_of_Å": 1.01, "as_Al(NH₂)₂_comes_clear": {"angle_from_the_normal_deg": 40, "kinetic_energy_of_its_sideways_motion_eV": 0.25, "kinetic_energy_of_its_rotation_and_vibration_eV": 0.35, "kinetic_energy_of_the_slab_eV": 2.43, "largest_move_of_an_atom_of_the_slab_Å": 0.99}}, "tests_of_the_method": {"The frozen removal energy in r²SCAN on a shifted 2×2 mesh": {"eV": 9.79, "difference_eV": 0.06, "difference_%": 0.6}}, "structure": {"about": "In Å, with atoms counted from 0.", "cell": [[10.752, 0.0, 0.0], [-5.376, 9.311, 0.0], [0.0, 0.0, 25.5]], "symbols": ["N", "N", "N", "N", "N", "N", "N", "N", "N", "N", "N", "N", "Al", "Al", "Al", "Al", "Al", "Al", "Al", "Al", "Al", "Al", "Al", "Al", "N", "N", "N", "N", "N", "N", "N", "N", "N", "N", "N", "N", "Al", "Al", "Al", "Al", "Al", "Al", "Al", "Al", "Al", "Al", "Al", "Al", "N", "N", "N", "N", "N", "N", "N", "N", "N", "N", "N", "N", "Al", "Al", "Al", "Al", "Al", "Al", "Al", "Al", "Al", "Al", "Al", "Al", "N", "N", "N", "N", "N", "N", "N", "N", "N", "N", "N", "N", "Al", "Al", "Al", "Al", "Al", "Al", "Al", "Al", "Al", "Al", "Al", "Al", "H", "H", "H", "H", "H", "H", "H", "H", "H", "N", "H", "H", "H", "N", "H", "H", "N", "H", "H", "N", "H", "H", "N", "H", "H", "N", "H", "H", "H", "N", "H", "H", "N", "H", "H", "H", "N", "H", "H", "N", "H", "H", "N", "H", "H", "N", "H", "H"], "positions": [[-0.896, 4.656, 3.023], [-0.897, 7.76, 3.023], [-3.583, 9.31, 3.023], [1.793, 3.106, 3.022], [1.793, 6.206, 3.022], [4.48, 1.552, 3.023], [4.478, 4.656, 3.022], [4.48, 7.759, 3.023], [7.169, 0.002, 3.022], [7.169, 3.103, 3.022], [-3.583, 6.209, 3.023], [9.854, 1.552, 3.022], [-1.755, 6.144, 3.587], [3.621, 0.063, 3.587], [0.896, 1.552, 3.617], [0.823, 4.656, 3.587], [0.896, 7.76, 3.617], [3.62, 3.04, 3.587], [3.62, 6.271, 3.587], [3.621, 9.248, 3.587], [6.199, 1.552, 3.587], [6.272, 4.656, 3.617], [6.199, 7.759, 3.587], [-1.755, 3.167, 3.587], [-1.792, 6.208, 5.482], [3.584, 0.0, 5.482], [0.896, 1.552, 5.482], [0.896, 4.656, 5.482], [0.896, 7.759, 5.482], [3.584, 3.104, 5.482], [3.584, 6.208, 5.482], [8.96, 0.0, 5.482], [6.272, 1.552, 5.482], [6.272, 4.656, 5.482], [-4.48, 7.759, 5.482], [-1.792, 3.104, 5.482], [-0.896, 4.656, 6.07], [-0.896, 7.759, 6.07], [1.792, 0.0, 6.07], [1.792, 3.104, 6.07], [1.792, 6.208, 6.07], [4.48, 1.552, 6.07], [4.48, 4.656, 6.07], [4.48, 7.759, 6.07], [7.168, 0.0, 6.07], [7.168, 3.104, 6.07], [-3.584, 6.208, 6.07], [-0.896, 1.552, 6.07], [-0.895, 4.654, 7.961], [-0.889, 7.757, 7.949], [1.79, 0.007, 7.949], [1.787, 3.103, 7.955], [1.794, 6.212, 7.955], [4.48, 1.554, 7.961], [4.483, 4.652, 7.955], [4.478, 7.759, 7.961], [1.788, 9.31, 7.956], [7.168, 3.108, 7.956], [7.162, 6.203, 7.949], [-0.892, 1.549, 7.956], [-1.798, 6.212, 8.554], [-1.793, 9.304, 8.554], [0.895, 1.554, 8.584], [0.903, 4.661, 8.568], [0.898, 7.759, 8.584], [3.576, 3.107, 8.568], [3.585, 6.199, 8.568], [8.954, 0.003, 8.568], [6.278, 1.556, 8.568], [6.271, 4.654, 8.584], [-4.473, 7.762, 8.554], [8.96, 3.097, 8.568], [-1.805, 6.212, 10.432], [-1.79, 9.298, 10.432], [0.896, 1.554, 10.466], [0.902, 4.675, 10.457], [0.897, 7.758, 10.466], [3.564, 3.099, 10.457], [3.598, 6.193, 10.456], [3.572, 9.308, 10.456], [6.275, 1.564, 10.456], [6.271, 4.655, 10.466], [-4.47, 7.768, 10.432], [-1.783, 3.095, 10.456], [-0.9, 4.665, 10.973], [-0.897, 7.749, 11.064], [1.801, 0.004, 11.064], [1.768, 3.11, 11.086], [1.81, 6.225, 11.086], [4.473, 1.544, 10.973], [4.486, 4.632, 11.085], [4.49, 7.758, 10.972], [7.154, 0.004, 11.09], [7.179, 3.113, 11.09], [7.159, 6.214, 11.064], [9.859, 1.538, 11.09], [-0.885, 7.759, 2.0], [1.787, 0.009, 2.0], [1.786, 3.095, 2.0], [1.787, 6.216, 2.0], [4.49, 4.656, 2.0], [1.787, 9.303, 2.0], [7.163, 3.113, 2.0], [7.163, 6.199, 2.0], [-0.886, 1.552, 2.0], [-0.942, 4.752, 12.904], [-0.872, 5.763, 13.175], [-1.846, 4.36, 13.213], [-0.163, 4.192, 13.273], [-0.852, 7.636, 12.929], [-0.023, 8.149, 13.241], [-1.62, 8.108, 13.401], [1.877, 0.102, 12.929], [-3.527, 8.513, 13.403], [1.019, 0.567, 13.24], [1.576, 3.164, 12.931], [1.888, 2.39, 13.51], [1.786, 4.036, 13.404], [1.949, 6.366, 12.932], [1.121, 6.491, 13.505], [2.592, 5.745, 13.411], [4.419, 1.467, 12.904], [4.514, 2.423, 13.271], [3.509, 1.022, 13.175], [5.21, 0.882, 13.215], [4.534, 4.438, 12.931], [3.669, 4.188, 13.398], [5.044, 5.098, 13.51], [4.584, 7.749, 12.904], [3.709, 7.353, 13.27], [5.425, 7.183, 13.174], [4.696, 8.727, 13.215], [7.0, 0.057, 12.937], [1.983, 8.586, 13.474], [7.173, 0.93, 13.421], [7.298, 3.223, 12.937], [6.437, 3.31, 13.469], [7.961, 2.637, 13.429], [7.035, 6.231, 12.929], [7.063, 5.257, 13.243], [-2.925, 6.661, 13.403], [9.891, 1.379, 12.937], [-0.358, 2.082, 13.471], [9.049, 1.096, 13.425]], "held_atoms": [0, 1, 2, 3, 4, 5, 6, 7, 8, 9, 10, 11, 12, 13, 14, 15, 16, 17, 18, 19, 20, 21, 22, 23, 24, 25, 26, 27, 28, 29, 30, 31, 32, 33, 34, 35, 36, 37, 38, 39, 40, 41, 42, 43, 44, 45, 46, 47, 96, 97, 98, 99, 100, 101, 102, 103, 104], "kicked_atoms": [87, 115, 116, 117], "direction_of_the_kick": [0, 0, 1], "moves_of_over_0.2_Å_by_the_end_of_the_trial_at_13.92_eV": {"N 75": [-0.11, 0.17, -0.02], "N 77": [0.35, -0.01, -0.2], "Al 86": [0.01, 0.0, -0.55], "Al 87": [0.38, -3.75, 7.48], "N 105": [0.03, -0.25, 0.24], "H 106": [0.25, -0.33, 0.31], "H 107": [0.02, -0.22, 0.24], "H 108": [-0.02, -0.37, 0.1], "H 110": [-0.38, 0.04, 0.23], "H 111": [-0.07, -0.95, -0.12], "N 112": [-0.37, -1.04, 3.98], "H 113": [0.06, 0.29, 2.68], "H 114": [-0.46, -1.79, 3.47], "N 115": [2.15, -3.78, 6.67], "H 116": [2.56, -3.72, 5.96], "H 117": [2.25, -3.91, 6.82], "H 123": [0.14, -0.27, -0.02], "H 126": [-0.18, -0.01, -0.19], "H 127": [-0.23, -0.02, 0.06], "H 133": [-0.19, -0.3, -0.35], "H 134": [0.61, -0.5, -0.1], "N 135": [-0.13, -0.17, -0.03], "H 136": [-0.13, 0.14, -0.18], "H 137": [-0.79, -0.55, -0.21], "H 140": [-0.51, 0.25, 0.09], "H 142": [0.63, -0.66, -0.2], "H 143": [0.44, 0.69, 0.32]}}, "run_times": ["r²SCAN relaxation in VASP (144 atoms): 316 s on 32 vCPUs (AMD EPYC).", "single point in VASP (r²SCAN), 5 runs (137 to 144 atoms): 96 to 574 s each on 32 vCPUs (AMD EPYC, Intel Xeon).", "single points of a free atom or molecule in VASP, in several spin states (r²SCAN), 2 runs (4 to 7 atoms): 44 to 188 s each on 16 vCPUs (AMD EPYC).", "a leg of a r²SCAN trajectory in VASP, 7 runs (144 atoms): 1,937 to 4,880 s each on 32 vCPUs (AMD EPYC).", "single points in VASP (r²SCAN, r²SCAN+rVV10, PBEsol, RPBE), 2 runs (140 to 144 atoms): 96 to 249 s each on 32 vCPUs (AMD EPYC, Intel Xeon).", "single points of a free atom or molecule in VASP, in several spin states (r²SCAN, r²SCAN+rVV10, PBEsol, RPBE) (4 atoms): 53 s on 16 vCPUs (AMD EPYC).", "r²SCAN single point in VASP, with Bader's charges by critic2 (144 atoms): 103 s on 32 vCPUs (Intel Xeon).", "single points in VASP (r²SCAN, HSE06), 2 runs (140 to 144 atoms): 376 to 535 s each on 32 vCPUs (AMD EPYC).", "single points of a free atom or molecule in VASP, in several spin states (r²SCAN, HSE06) (4 atoms): 44 s on 16 vCPUs (Intel Xeon)."]}